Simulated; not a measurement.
{"formula": "ScMg2Rh3", "space_group": "P-3m1", "property": "Bader charges", "method": {"name": "r²SCAN, with Bader's analysis of the density", "program": "our DFT code", "known_error": "In our tests on over 100 crystals, our DFT code's and VASP's mean charges of an element differed by 0.01 e in the median, and by about 0.3 e at most, in perchlorates, where our DFT code's match a calculation with all the electrons."}, "notes": ["Sites are numbered by element in the order of the structure's list, and are given only where an element's atoms differ by 0.05 e or more.", "A Bader charge is not an oxidation state: in a salt it's usually smaller, and in an alloy it also counts how the atoms share the space.", "Our own script averages the atoms' charges, and gives any maximum of the density on a bond between two like atoms of a non-metal or metalloid to those atoms.", "Electrons between the atoms, as in an electride, count as an atom's unless the density has a maximum there."], "values": {"mean_charges_e": {"Sc": 1.56, "Mg": 1.58, "Rh": -1.57}, "charges_of_unlike_sites_e": {"Rh1": -1.61, "Rh2": -1.56}, "mean_basin_volumes_Å3": {"Sc": 9.8, "Mg": 5.2, "Rh": 23.8}}, "structure": {"cell": {"a": 4.43, "c": 5.396}, "sites": [["Sc", "1a", 0, 0, 0], ["Mg", "2d", "1/3", "2/3", 0.3386], ["Rh", "1b", 0, 0, 0.5], ["Rh", "2d", "1/3", "2/3", 0.8324]], "relaxed_in": "r²SCAN", "starting_structure": "a calculated one from the Alexandria database"}, "ground_state": {"method": "r²SCAN", "program": "our DFT code", "energy_above_hull_meV_per_atom": 0, "magnetic_order": "none"}, "run_times": {"this_property": ["Our DFT code, r²SCAN single point with Bader charges (6 atoms, 972 k-points): 14 s on 4 vCPUs (AMD EPYC)."]}}